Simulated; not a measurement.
{"formula": "Y2MgGe2", "space_group": "P4/mbm", "property": "plasma frequency and Fermi velocity", "method": {"name": "r²SCAN", "program": "The DFT code and BoltzTraP2 26.3.1", "known_error": "In our tests on 28 metals, its plasma frequencies missed the measured ones by 13% in the median and were mostly too high, most of all in the magnets Fe and FeSn, at 1.7 and 2.6 times the measured."}, "notes": ["BoltzTraP2 interpolated the bands from 240 irreducible k-points. The sums over the Fermi surface are at 300 K, without spin–orbit coupling. The plasma frequency is Drude's, unscreened. All electrons are taken to have one mean free path λ, which isn't calculated. Correlations that make electrons heavier are left out."], "values": {"plasma_frequency_eV": 2.62, "rms_fermi_velocity_1e5_m_per_s": 4.98, "resistivity_times_mean_free_path_1e-16_ohm_m2": 36.6, "lowest_plasma_frequency_eV": 2.29, "highest_plasma_frequency_eV": 3.18, "resistivity_times_mean_free_path_along_best_axis_1e-16_ohm_m2": 24.9, "resistivity_times_mean_free_path_along_worst_axis_1e-16_ohm_m2": 48.0}, "structure": {"cell": {"a": 7.264, "c": 4.242}, "sites": [["Y", "4g", 0.178, 0.678, 0], ["Mg", "2b", 0, 0, 0.5], ["Ge", "4h", 0.3775, 0.8775, 0.5]], "relaxed_in": "r²SCAN", "starting_structure": "a calculated one from the Materials Project"}, "ground_state": {"method": "r²SCAN", "program": "dft", "energy_above_hull_meV_per_atom": 0, "magnetic_order": "none"}, "notes_on_the_results": {"notes": ["The plasma frequency is 2.29 eV in the ab plane and 3.18 along c, with a root mean square of 2.62.", "The resistivity times λ is 48.0 × 10⁻¹⁶ Ω m² in the ab plane and 24.9 along c, with a harmonic mean of 36.6."]}, "run_times": {"this_property": ["r²SCAN single point with band energies (10 atoms, 192 k-points, bands at 48 k-points): 12 s on 4 vCPUs (AMD EPYC).", "r²SCAN single point with band energies, 4 runs (10 atoms, 192 k-points): from 6 s (bands at 110 k-points) to 18 s (bands at 320 k-points) on 16 vCPUs, summing to 52 s.", "BoltzTraP2, band interpolation and Boltzmann transport, 3 runs (10 atoms, 5 bands): from 2 s (48 irreducible k-points) to 3 s (240 irreducible k-points) on 4 vCPUs (Intel Xeon), summing to 8 s.", "Together these used 15 vCPU-minutes."]}}